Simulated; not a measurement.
{"formula": "HfO2", "space_group": "Pca2_1", "property": "a dopant's or impurity's charge states, levels and formation energy", "of": {"defect": "Nb on Hf's site"}, "series": ["Guests on Hf's site in HfO2 (Pca2_1)", "Nb on Hf's site in different crystals"], "results": {"r²SCAN": {"method": {"name": "r²SCAN supercell at one k-point, searched from several starting structures in PBEsol, corrected for its size, and set against HSE06's band edges, with the energies of the states that are stable or nearly so from a larger supercell of 192 atoms", "program": "VASP 6.6.1 for the supercells and the alignment of the band edges, and our DFT code for the host's permittivities, gap in HSE06 and competing phases, with our own scripts for the search, the relaxations and the size correction", "known_error": "As it's run here, against 33 measured levels of 4d and 5d metals on a site (21 in Si or Ge), this method was 0.18 eV off on average, or 14% of the gap (35% at worst), and mostly too high, where guessing mid-gap is 26% off. Any that it didn't find in the gap (5) count as at its edge. That passed our mark. As it's run here, 16 levels of single donors were 0.12 eV from measured ones on average, or 39% of their mean depth. It gave no value for 4 more, which may be the harder ones. The tests of the method as it's run here weren't blind: the calculation, and our rules for which values count, were refined after results on those cases had been seen, though nothing was fitted to them. With earlier builds and no larger supercell, a blind test missed our pass mark on 20 donors, whose depths were 0.15 eV from measured ones on average (75% of the mean depth). Formation energies were checked only for 8 interstitial 3d metals in Si, and were 0.43 eV (16%) from measured ones on average, and mostly too low.", "formation_energies": "They are VASP's, all lowered by 0.27 eV, which is our DFT code's difference from it on single points at a charge of +1, each with its own elements. That is because VASP's PAW files here are lighter. At a charge of −3 the shifted energy still lies about 0.17 eV below our DFT code's."}, "values": {"host_band_gap_in_HSE06_eV": 6.08, "stable_charges": [1, 0, -1, -3, -4, -5], "transition_levels": [{"charges": "+1/0", "above_valence_band_eV": 3.9, "below_conduction_band_eV": 2.19}, {"charges": "0/-1", "above_valence_band_eV": 4.33, "below_conduction_band_eV": 1.75}, {"charges": "-1/-3", "above_valence_band_eV": 5.38, "below_conduction_band_eV": 0.7}, {"charges": "-3/-4", "above_valence_band_eV": 5.39, "below_conduction_band_eV": 0.69}, {"charges": "-4/-5", "above_valence_band_eV": 5.59, "below_conduction_band_eV": 0.49}], "formation_energy_with_fermi_level_at_valence_band_top_eV": {"+1": -3.39, "0": 0.51, "-1": 4.84, "-2": 10.4, "-3": 15.6, "-4": 21.0, "-5": 26.59}, "formation_energy_with_fermi_level_in_mid_gap_eV": -0.35, "growth_for_these_energies": {"favours_the_defect": "most", "chemical_potentials_from_elements_at_0_K_eV": {"Nb": -0.73, "Hf": -3.7}, "in_equilibrium_with": ["solid NbO₂ from the Materials Project"]}, "unpaired_electrons": {"+1": 0, "0": 1, "-1": 2, "-3": null, "-4": 1, "-5": 0}, "capture_of_a_carrier": {"charge_before": 0, "captures": "hole", "zero_phonon_line_eV": 3.89, "relaxation_energy_eV": 0.94, "mean_phonon_energy_meV": 73, "huang_rhys_factor": 12.9, "classical_barrier_to_nonradiative_capture_eV": 2.31, "emission_peak_if_radiative_eV": 2.95, "emission_width_at_300_K_eV": 0.66}}, "bader_charges": {"method": "Bader's partition of r²SCAN's density in our DFT code, on VASP's structures and spins, in units of e. They are usually much smaller than formal charges.", "by_the_cell's_charge": {"+1": {"guest": 2.89, "atom_that_it_replaces": 2.74, "nearest_neighbours": [{"element": "O", "count": 7, "mean_charge": -1.31, "in_the_perfect_crystal": -1.37}]}, "0": {"guest": 2.52, "atom_that_it_replaces": 2.74, "nearest_neighbours": [{"element": "O", "count": 7, "mean_charge": -1.34, "in_the_perfect_crystal": -1.37}]}, "−1": {"guest": 2.1, "atom_that_it_replaces": 2.74, "nearest_neighbours": [{"element": "O", "count": 7, "mean_charge": -1.36, "in_the_perfect_crystal": -1.37}]}, "−3": {"guest": 1.43, "atom_that_it_replaces": 2.74, "nearest_neighbours": [{"element": "O", "count": 6, "mean_charge": -1.36, "in_the_perfect_crystal": -1.37}]}, "−4": {"guest": 1.2, "atom_that_it_replaces": 2.74, "nearest_neighbours": [{"element": "O", "count": 6, "mean_charge": -1.36, "in_the_perfect_crystal": -1.37}]}, "−5": {"guest": 1.04, "atom_that_it_replaces": 2.74, "nearest_neighbours": [{"element": "O", "count": 5, "mean_charge": -1.36, "in_the_perfect_crystal": -1.37}]}}}, "second_code": {"method": "Our DFT code repeated the stable states in r²SCAN as single points on VASP's structures and spins, with its own PAW files and its own energies of the elements. It then searched each for a lower electronic state, with the spin free and the atoms held. The structures, the band edges, any change in a larger supercell and any hydrogen-like estimate are taken from the first calculation, so those aren't checked.", "levels_above_valence_band": {"(+1/0)": {"VASP_eV": 3.9, "dft_eV": 3.96, "difference_as_percent_of_the_gap": 1.0}, "(0/−1)": {"VASP_eV": 4.33, "dft_eV": 4.4, "difference_as_percent_of_the_gap": 1.1}, "(−1/−3)": {"VASP_eV": 5.38, "dft_eV": 5.4, "difference_as_percent_of_the_gap": 0.3}, "(−3/−4)": {"VASP_eV": 5.39, "dft_eV": 5.38, "difference_as_percent_of_the_gap": -0.3}, "(−4/−5)": {"VASP_eV": 5.59, "dft_eV": 5.6, "difference_as_percent_of_the_gap": 0.1}}, "formation_energy_from_the_elements_in_mid_gap": {"VASP_eV": 2.89, "dft_eV": 2.62, "difference_as_percent": -9.4}, "search_by_charge": {"+1": "It found no state more than 0.05 eV lower.", "0": "It found no state more than 0.05 eV lower.", "−1": "It found no state more than 0.05 eV lower.", "−3": "It found no state more than 0.05 eV lower.", "−4": "It found no state more than 0.05 eV lower.", "−5": "It found no state more than 0.05 eV lower."}}, "g0w0": {"method": "Our DFT code ran G₀W₀ from r²SCAN, without spin–orbit coupling, on the host's own cell, with a k-mesh of 3×3×3, and on the defect's closed shells, with the supercell's 96 sites and one k-point. A closed shell's quasiparticle gives the level with the atoms held, and our own code corrects that for the cell's size, taking its charge as a point. VASP's energy of the relaxation that follows is added where an electron leaves, and subtracted where one arrives. A level that takes several electrons at once is the mean of its steps. These levels weren't converged in the cell's size or checked against measurements, and a d or f level can depend strongly on the functional from which G₀W₀ starts.", "host's_gap_eV": 6.45, "levels": {"(+1/0)": {"r²SCAN's_level_as_percent_of_HSE06's_gap": 64, "G₀W₀'s_level_above_its_valence_band_eV": 3.91, "as_percent_of_its_gap": 61, "steps": [{"from_charge": 1, "to_charge": 0, "G₀W₀'s_level_with_the_atoms_held_eV": 4.79, "r²SCAN's_relaxation_energy_eV": 0.88}]}, "(−4/−5)": {"r²SCAN's_level_as_percent_of_HSE06's_gap": 92, "G₀W₀'s_level_above_its_valence_band_eV": 5.75, "as_percent_of_its_gap": 89, "steps": [{"from_charge": -5, "to_charge": -4, "G₀W₀'s_level_with_the_atoms_held_eV": 5.15, "r²SCAN's_relaxation_energy_eV": 0.74, "change_in_a_larger_supercell_eV": -0.14}]}}}}, "HSE06": {"method": {"name": "HSE06 supercell at one k-point, with the atoms relaxed from where r²SCAN left them after a search in PBEsol, and corrected for its size, with r²SCAN's changes of energy in a larger supercell of 192 atoms", "program": "Our DFT code, after the semilocal runs in VASP 6.6.1, with our own scripts for the search, the relaxations and the size correction", "known_error": "As it's run here, against 33 measured levels of 4d and 5d metals on a site (21 in Si or Ge), this method was 0.12 eV off on average, or 10% of the gap (32% at worst), and mostly too high, where guessing mid-gap is 26% off. Any that it didn't find in the gap (6) count as at its edge. That passed our mark. As it's run here, 19 levels of single donors were 0.10 eV from measured ones on average, or 32% of their mean depth. It gave no value for 1 more, which may be the harder ones. The tests of the method as it's run here weren't blind: the calculation, and our rules for which values count, were refined after results on those cases had been seen, though nothing was fitted to them. With an earlier build of VASP, no larger supercell and the atoms held, a blind test missed our pass mark on 20 donors, whose depths were 0.13 eV from measured ones on average (59% of the mean depth)."}, "values": {"host_band_gap_eV": 6.09, "stable_charges": [1, 0, -1, -4, -5], "further_charges_may_be_stable": true, "transition_levels": [{"charges": "+1/0", "above_valence_band_eV": 3.85, "below_conduction_band_eV": 2.24}, {"charges": "0/-1", "above_valence_band_eV": 4.45, "below_conduction_band_eV": 1.64}, {"charges": "-1/-4", "above_valence_band_eV": 5.53, "below_conduction_band_eV": 0.57}, {"charges": "-4/-5", "above_valence_band_eV": 5.74, "below_conduction_band_eV": 0.35}], "capture_of_a_carrier": {"charge_before": 0, "captures": "hole", "zero_phonon_line_eV": 3.85, "relaxation_energy_eV": 0.97, "mean_phonon_energy_meV": 75, "huang_rhys_factor": 12.9, "classical_barrier_to_nonradiative_capture_eV": 2.15, "emission_peak_if_radiative_eV": 2.88, "emission_width_at_300_K_eV": 0.67}}}, "DD-RSH-CAM": {"method": {"name": "DD-RSH-CAM supercell at one k-point, with the atoms relaxed from where r²SCAN left them after a search in PBEsol, and corrected for its size, with r²SCAN's changes of energy in a larger supercell of 192 atoms", "program": "Our DFT code, after the semilocal runs in VASP 6.6.1, with our own scripts for the search, the relaxations and the size correction", "known_error": "As it's run here, against 31 measured levels of 4d and 5d metals on a site (21 in Si or Ge), this method was 0.17 eV off on average, or 13% of the gap (32% at worst), and mostly too high, where guessing mid-gap is 25% off. Any that it didn't find in the gap (6) count as at its edge. That passed our mark. It gave no value for 2 more. As it's run here, 20 levels of single donors were 0.15 eV from measured ones on average, or 50% of their mean depth, and mostly too deep. The tests of the method as it's run here weren't blind: the calculation, and our rules for which values count, were refined after results on those cases had been seen, though nothing was fitted to them. With an earlier build of VASP, no larger supercell and the atoms held, a blind test missed our pass mark on 17 donors, whose depths were 0.19 eV from measured ones on average (79% of the mean depth)."}, "values": {"host_band_gap_eV": 7.12, "stable_charges": [1, 0, -1, -3, -4, -5], "transition_levels": [{"charges": "+1/0", "above_valence_band_eV": 4.4, "below_conduction_band_eV": 2.72}, {"charges": "0/-1", "above_valence_band_eV": 5.02, "below_conduction_band_eV": 2.11}, {"charges": "-1/-3", "above_valence_band_eV": 6.28, "below_conduction_band_eV": 0.84}, {"charges": "-3/-4", "above_valence_band_eV": 6.29, "below_conduction_band_eV": 0.83}, {"charges": "-4/-5", "above_valence_band_eV": 6.47, "below_conduction_band_eV": 0.65}], "capture_of_a_carrier": {"charge_before": 0, "captures": "hole", "zero_phonon_line_eV": 4.4, "relaxation_energy_eV": 1.04, "mean_phonon_energy_meV": 76, "huang_rhys_factor": 13.7, "classical_barrier_to_nonradiative_capture_eV": 2.71, "emission_peak_if_radiative_eV": 3.36, "emission_width_at_300_K_eV": 0.7}}}}, "agreement": "The functionals r²SCAN, HSE06 and DD-RSH-CAM agree that this defect can turn positive (a donor level) or negative (an acceptor level), but not on its charges: in r²SCAN and DD-RSH-CAM it is stable at a charge of +1, 0, −1, −3, −4 and −5; in HSE06 at +1, 0, −1, −4 and −5. A level counts here however deep it is, and needn't dope the crystal. Further charges may be stable in HSE06. Of the levels that can be compared, (−4/−5) differs most: r²SCAN, HSE06 and DD-RSH-CAM put it 92%, 94% and 91% of the way up their gaps, and differ by 3% of the gap. These results aren't independent: the hybrids start from r²SCAN's structures and spins, or from each other's, and try no other charge, and r²SCAN takes HSE06's band edges.", "formation_energy_from_the_elements_in_mid_gap": {"about": "The guest comes from its element at 0 K, and any atom that it replaces returns to its own, so no compound limits their chemical potentials. The Fermi level is in the middle of HSE06's gap, and each method has its own lowest charge there. The elements have r²SCAN's structures and magnetic orders in each method, but for weak moments and moves worth under 0.05 eV, and any change that r²SCAN found in a larger supercell is added in each. Unless it's noted otherwise, the r²SCAN and rev-vdW-DF2 values are VASP's, shifted by our DFT code's difference from it on single points in r²SCAN. The HSE06 value comes from the same code and supercells as its levels, with no dispersion forces. The rev-vdW-DF2 value comes from single points in VASP on r²SCAN's structures and spins, at each charge within 0.5 eV of the lowest in r²SCAN. HSE06's and rev-vdW-DF2's formation energies haven't been checked against measurements. HSE06's value rests on elemental Hf and Nb, and a hybrid is poorly suited to a metal with partly filled d bands. The shift of VASP's values is 0.27 eV downwards.", "r²SCAN": {"program": "VASP, shifted towards our DFT code", "charge": 1, "energy_eV": 2.62}, "HSE06": {"program": "our DFT code", "charge": 1, "energy_eV": 2.56, "by_charge_with_fermi_level_at_valence_band_top_eV": {"+1": -0.48, "0": 3.37, "−1": 7.83, "−4": 24.4, "−5": 30.15}}, "rev-vdW-DF2": {"program": "VASP, shifted towards our DFT code", "charge": 1, "energy_eV": 2.49}, "agreement": {"on_the_sign": "they agree", "spread_eV": 0.13, "spread_as_percent_of_the_mean_size": 5}}, "explaining_quantities": {"about": "These are for the first supercell, and the charges that came out stable, except those whose energy is only an estimate. Each functional relaxes from the last one's structure, and stops once it's predicted to gain under 8 meV more (16 in r²SCAN, after its first step), so distances may be a few hundredths of an Å off its own minimum, or still the last one's. One k-point can split bonds that should be equal, by as much as 6% for a soft centre in a narrow gap, and so a splitting of that size doesn't show a real distortion. A guest's move off its site may be false too. Orbitals are Kohn–Sham ones at the supercell's one k-point, which misses the band edges, and count from that functional's own valence-band top with no correction for the cell's charge, so they aren't transition levels. The nearest atoms needn't all be bonded.", "host_band_edges_on_r²SCAN's_structure_with_the_mean_potentials_aligned": {"r²SCAN": {"valence_band_top_eV": 0.0, "conduction_band_bottom_eV": 4.9}, "HSE06": {"valence_band_top_eV": -0.73, "conduction_band_bottom_eV": 5.36}}, "host_static_permittivity_in_r²SCAN_principal_values": [19.2, 22.0, 23.7], "r²SCAN": {"moments_and_shares": "within VASP's atomic spheres", "nearest_atoms_of_the_replaced_atom_Å": {"O": [2.03, 2.11, 2.13, 2.13, 2.14, 2.23, 2.26]}, "by_charge": {"+1": {"no_atom_moved_in_this_functional": true, "nearest_atoms_Å": {"O": [1.91, 2.03, 2.05, 2.06, 2.06, 2.21, 2.22]}, "guest_off_its_site_Å": 0.02, "largest_move_of_a_host_atom_Å": 0.11, "the_cell's_moment_μB": 0, "highest_filled_orbital": {"eV": -0.13, "percent_on_the_guest": 0}, "lowest_empty_orbital": {"eV": 3.5, "percent_on_the_guest": 76}}, "0": {"nearest_atoms_Å": {"O": [2.04, 2.07, 2.1, 2.13, 2.13, 2.25, 2.28]}, "guest_off_its_site_Å": 0.03, "largest_move_of_a_host_atom_Å": 0.05, "the_cell's_moment_μB": 1, "moment_on_the_guest_μB": 0.77, "highest_filled_orbital": {"eV": 3.04, "percent_on_the_guest": 78}, "lowest_empty_orbital": {"eV": 3.71, "percent_on_the_guest": 76}}, "-1": {"nearest_atoms_Å": {"O": [2.13, 2.15, 2.17, 2.2, 2.21, 2.26, 2.33]}, "guest_off_its_site_Å": 0.04, "largest_move_of_a_host_atom_Å": 0.1, "the_cell's_moment_μB": 2, "moment_on_the_guest_μB": 1.44, "highest_filled_orbital": {"eV": 3.4, "percent_on_the_guest": 78}, "lowest_empty_orbital": {"eV": 4.93, "percent_on_the_guest": 14}}, "-3": {"is_settled": false, "nearest_atoms_Å": {"O": [2.15, 2.18, 2.18, 2.21, 2.3, 2.39], "Hf": [2.91]}, "guest_off_its_site_Å": 0.52, "largest_move_of_a_host_atom_Å": 0.61, "the_cell's_moment_μB": 2, "moment_on_the_guest_μB": 1.29, "highest_filled_orbital": {"eV": 3.71, "percent_on_the_guest": 70}, "lowest_empty_orbital": {"eV": 4.81, "percent_on_the_guest": 27}}, "-4": {"nearest_atoms_Å": {"O": [2.13, 2.18, 2.2, 2.23, 2.36, 2.51], "Hf": [2.92]}, "guest_off_its_site_Å": 0.59, "largest_move_of_a_host_atom_Å": 0.77, "the_cell's_moment_μB": 1, "moment_on_the_guest_μB": 0.76, "highest_filled_orbital": {"eV": 3.71, "percent_on_the_guest": 73}, "lowest_empty_orbital": {"eV": 4.99, "percent_on_the_guest": 10}}, "-5": {"nearest_atoms_Å": {"O": [2.11, 2.14, 2.17, 2.32, 2.39, 2.61], "Hf": [2.94]}, "guest_off_its_site_Å": 0.62, "largest_move_of_a_host_atom_Å": 0.75, "the_cell's_moment_μB": 0, "highest_filled_orbital": {"eV": 3.88, "percent_on_the_guest": 55}, "lowest_empty_orbital": {"eV": 5.03, "percent_on_the_guest": 0}}}}, "HSE06": {"moments_and_shares": "Hirshfeld's and Voronoi's, in our DFT code", "nearest_atoms_of_the_replaced_atom_Å": {"O": [2.03, 2.11, 2.13, 2.13, 2.14, 2.23, 2.25]}, "by_charge": {"+1": {"nearest_atoms_Å": {"O": [1.89, 2.02, 2.03, 2.04, 2.06, 2.2, 2.21]}, "guest_off_its_site_Å": 0.02, "largest_move_of_a_host_atom_Å": 0.14, "the_cell's_moment_μB": 0, "highest_filled_orbital": {"eV": -0.12, "percent_on_the_guest": 0}, "lowest_empty_orbital": {"eV": 4.8, "percent_on_the_guest": 61}}, "0": {"nearest_atoms_Å": {"O": [2.03, 2.05, 2.09, 2.11, 2.12, 2.23, 2.26]}, "guest_off_its_site_Å": 0.03, "largest_move_of_a_host_atom_Å": 0.06, "the_cell's_moment_μB": 1, "moment_on_the_guest_μB": 0.78, "highest_filled_orbital": {"eV": 3.14, "percent_on_the_guest": 65}, "lowest_empty_orbital": {"eV": 5.13, "percent_on_the_guest": 60}}, "-1": {"nearest_atoms_Å": {"O": [2.12, 2.14, 2.16, 2.19, 2.19, 2.23, 2.32]}, "guest_off_its_site_Å": 0.05, "largest_move_of_a_host_atom_Å": 0.09, "the_cell's_moment_μB": 2, "moment_on_the_guest_μB": 1.52, "highest_filled_orbital": {"eV": 3.71, "percent_on_the_guest": 66}, "lowest_empty_orbital": {"eV": 6.15, "percent_on_the_guest": 4}}, "-4": {"nearest_atoms_Å": {"O": [2.12, 2.16, 2.19, 2.21, 2.34, 2.52], "Hf": [2.91]}, "guest_off_its_site_Å": 0.6, "largest_move_of_a_host_atom_Å": 0.78, "the_cell's_moment_μB": 1, "moment_on_the_guest_μB": 0.82, "highest_filled_orbital": {"eV": 4.15, "percent_on_the_guest": 35}, "lowest_empty_orbital": {"eV": 6.16, "percent_on_the_guest": 7}}, "-5": {"nearest_atoms_Å": {"O": [2.1, 2.12, 2.16, 2.31, 2.39, 2.62], "Hf": [2.93]}, "guest_off_its_site_Å": 0.64, "largest_move_of_a_host_atom_Å": 0.76, "the_cell's_moment_μB": 0, "highest_filled_orbital": {"eV": 4.35, "percent_on_the_guest": 49}, "lowest_empty_orbital": {"eV": 6.2, "percent_on_the_guest": 0}}}}, "DD-RSH-CAM": {"moments_and_shares": "Hirshfeld's and Voronoi's, in our DFT code", "nearest_atoms_of_the_replaced_atom_Å": {"O": [2.03, 2.11, 2.12, 2.13, 2.14, 2.23, 2.27]}, "by_charge": {"+1": {"nearest_atoms_Å": {"O": [1.88, 2.01, 2.02, 2.03, 2.06, 2.21, 2.21]}, "guest_off_its_site_Å": 0.02, "largest_move_of_a_host_atom_Å": 0.15, "the_cell's_moment_μB": 0, "highest_filled_orbital": {"eV": -0.13, "percent_on_the_guest": 0}, "lowest_empty_orbital": {"eV": 5.87, "percent_on_the_guest": 60}}, "0": {"nearest_atoms_Å": {"O": [2.03, 2.04, 2.08, 2.11, 2.12, 2.22, 2.28]}, "guest_off_its_site_Å": 0.03, "largest_move_of_a_host_atom_Å": 0.07, "the_cell's_moment_μB": 1, "moment_on_the_guest_μB": 0.79, "highest_filled_orbital": {"eV": 3.15, "percent_on_the_guest": 66}, "lowest_empty_orbital": {"eV": 6.17, "percent_on_the_guest": 59}}, "-1": {"nearest_atoms_Å": {"O": [2.12, 2.13, 2.16, 2.18, 2.19, 2.23, 2.33]}, "guest_off_its_site_Å": 0.05, "largest_move_of_a_host_atom_Å": 0.09, "the_cell's_moment_μB": 2, "moment_on_the_guest_μB": 1.55, "highest_filled_orbital": {"eV": 3.83, "percent_on_the_guest": 67}, "lowest_empty_orbital": {"eV": 7.19, "percent_on_the_guest": 3}}, "-3": {"nearest_atoms_Å": {"O": [2.14, 2.17, 2.17, 2.2, 2.29, 2.39], "Hf": [2.91]}, "guest_off_its_site_Å": 0.52, "largest_move_of_a_host_atom_Å": 0.61, "the_cell's_moment_μB": 2, "moment_on_the_guest_μB": 1.5, "highest_filled_orbital": {"eV": 4.27, "percent_on_the_guest": 31}, "lowest_empty_orbital": {"eV": 7.06, "percent_on_the_guest": 16}}, "-4": {"nearest_atoms_Å": {"O": [2.12, 2.15, 2.2, 2.22, 2.36, 2.54], "Hf": [2.9]}, "guest_off_its_site_Å": 0.61, "largest_move_of_a_host_atom_Å": 0.8, "the_cell's_moment_μB": 1, "moment_on_the_guest_μB": 0.87, "highest_filled_orbital": {"eV": 4.52, "percent_on_the_guest": 35}, "lowest_empty_orbital": {"eV": 7.19, "percent_on_the_guest": 7}}, "-5": {"nearest_atoms_Å": {"O": [2.11, 2.11, 2.17, 2.32, 2.41, 2.63], "Hf": [2.91]}, "guest_off_its_site_Å": 0.65, "largest_move_of_a_host_atom_Å": 0.76, "the_cell's_moment_μB": 0, "highest_filled_orbital": {"eV": 4.64, "percent_on_the_guest": 51}, "lowest_empty_orbital": {"eV": 7.22, "percent_on_the_guest": 1}}}}}, "structure": {"host": {"relaxed_in": "r²SCAN", "relaxed_by": "our DFT code", "cell": {"a": 5.246, "b": 5.03, "c": 5.059}, "sites": [["Hf", "4a", 0.0325, 0.2329, 0], ["O", "4a", 0.1329, 0.4299, 0.3604], ["O", "4a", 0.2322, 0.9611, 0.75]], "starting_structure": "a calculated one from the Materials Project"}, "defect_in_r²SCAN": {"supercell_vectors_Å": [[10.492, 0.0, 0.0], [5.246, -10.06, 0.0], [5.246, 0.0, -10.118]], "the_16_nearest_atoms_from_the_guest_by_charge_Å": {"+1": [["O", -0.84, 1.58, -0.66], ["O", 0.97, -1.32, -1.21], ["O", -1.32, -0.96, 1.24], ["O", 0.49, 0.97, 1.74], ["O", 1.71, 0.96, -0.65], ["O", -1.58, -0.95, -1.23], ["O", 1.24, -1.35, 1.26], ["O", -2.11, 1.69, 1.84], ["Hf", 2.28, 0.0, -2.51], ["O", 0.53, 0.99, -3.22], ["Hf", 2.28, -0.01, 2.54], ["Hf", -0.37, -2.36, -2.52], ["Hf", -0.35, -2.35, 2.55], ["Hf", -2.63, -2.36, 0.02], ["O", -0.89, -3.34, -0.71], ["Hf", 2.63, -2.37, 0.04]], "0": [["O", -0.92, 1.65, -0.77], ["O", 0.5, 0.96, 1.76], ["O", 1.01, -1.34, -1.27], ["O", 1.71, 1.01, -0.76], ["O", -1.41, -0.98, 1.27], ["O", 1.22, -1.4, 1.27], ["O", -1.6, -0.99, -1.28], ["O", -2.11, 1.68, 1.8], ["Hf", 2.26, -0.02, 2.51], ["Hf", 2.26, 0.0, -2.54], ["Hf", -0.36, -2.35, 2.51], ["O", 0.52, 1.0, -3.28], ["Hf", -0.36, -2.35, -2.53], ["Hf", 2.6, -2.36, -0.01], ["Hf", -2.63, -2.35, -0.01], ["O", -0.9, -3.35, -0.74]], "-1": [["O", -0.94, 1.75, -0.77], ["O", 0.54, 1.04, 1.8], ["O", -1.47, -0.97, 1.27], ["O", 1.09, -1.4, -1.3], ["O", 1.74, 1.07, -0.82], ["O", 1.21, -1.4, 1.29], ["O", -1.63, -1.01, -1.32], ["O", -2.12, 1.71, 1.8], ["Hf", 2.24, 0.02, 2.5], ["Hf", 2.24, 0.03, -2.54], ["Hf", -0.37, -2.31, 2.5], ["Hf", -0.36, -2.31, -2.53], ["Hf", 2.59, -2.31, -0.03], ["Hf", -2.64, -2.31, -0.02], ["O", 0.52, 1.05, -3.33], ["O", -0.9, -3.34, -0.75]], "-3, not settled": [["O", 1.16, 1.1, -1.44], ["O", 0.78, -1.71, 1.1], ["O", -0.04, 0.71, 2.07], ["O", -1.32, 1.53, -0.88], ["O", 0.64, -1.56, -1.56], ["O", -1.81, -1.18, 1.01], ["Hf", 1.81, -0.17, 2.27], ["O", -2.17, -1.34, -1.63], ["Hf", 2.1, 2.3, -0.09], ["Hf", 2.15, -2.47, -0.26], ["Hf", 1.8, -0.22, -2.86], ["O", -2.55, 1.53, 1.63], ["Hf", -0.78, -2.52, 2.28], ["Hf", -0.81, 2.52, 2.36], ["Hf", -0.68, 2.37, -2.64], ["O", 2.73, 1.57, 1.77]], "-4": [["O", 1.2, 0.9, -1.51], ["O", -0.01, 0.36, 2.15], ["O", -1.34, 1.3, -1.17], ["O", 0.86, -1.81, 0.97], ["O", -1.76, -1.3, 0.88], ["O", 0.74, -1.71, -1.68], ["Hf", 1.91, -0.33, 2.19], ["Hf", 2.05, 2.1, -0.11], ["O", -2.1, -1.48, -1.76], ["O", -2.47, 1.39, 1.49], ["Hf", -0.63, 2.29, 2.15], ["Hf", 2.21, -2.61, -0.39], ["Hf", -0.68, -2.64, 2.15], ["Hf", 1.87, -0.35, -2.96], ["O", 2.77, 1.46, 1.75], ["Hf", -0.62, 2.25, -2.8]], "-5": [["O", -1.22, 0.93, -1.46], ["O", 0.07, 0.23, 2.12], ["O", 1.35, 0.78, -1.51], ["O", 0.92, -1.9, 0.96], ["O", -1.73, -1.38, 0.92], ["O", 0.82, -1.84, -1.66], ["Hf", 2.17, 1.98, -0.12], ["Hf", 2.0, -0.44, 2.18], ["Hf", -0.55, 2.16, 2.18], ["Hf", -2.46, 1.96, -0.18], ["O", -2.02, -1.68, -1.75], ["O", -2.49, 1.34, 1.85], ["Hf", -0.58, -2.74, 2.15], ["Hf", 1.97, -0.46, -2.95], ["Hf", 2.29, -2.72, -0.38], ["O", 1.02, 3.35, 0.94]]}}}, "notes": {"on all the methods": ["Charges from +1 to −5 were calculated, in a supercell of 96 atoms whose images lie 10.5 Å apart. There, at one mean-value k-point, away from Γ, VASP relaxed 122 defect structures with PBEsol, and then, with r²SCAN, the best at each charge that the defect held. A relaxation stops, often at its first step in the second functional, once it is predicted to gain under 4 meV more in the first or 8 meV in the second (16 after its first step), and that gain is counted. One that runs out of steps may have up to 50 meV left. The size correction (after Kumagai and Oba) uses a static permittivity of 19 to 24 by axis. Of the structures in PBEsol, 52 began from random distortions, at charges of +1, 0, −1, −2, −3, −4 and −5, and six of these came to no usable end. Where PBEsol left other forms near the best there, the lowest few were relaxed in r²SCAN too. Last, seven in PBEsol began from the best structure of a nearby charge. That stage found no clearly lower state that is counted.", "Only the nearest neighbours are listed, so longer bonds may be left out.", "Every value leaves out spin–orbit coupling, which in r²SCAN narrows the host's gap by 0.05 eV (1%).", "The host was relaxed with its symmetry kept. On a coarser k-mesh that both codes took, VASP's gap with the supercell's PAW files differs from our DFT code's in HSE06 by −0.092 eV (−1.5%), and in DD-RSH-CAM by −0.169 eV (−2.4%). The conduction-band bottom is set by our DFT code's gap, so depths below it from VASP's cells would change by as much against VASP's own.", "DD-RSH-CAM's share of exact exchange comes from the electronic permittivity in r²SCAN, and wasn't made self-consistent. Fitted to the screening in the random-phase approximation on r²SCAN's bands, its inverse range is 1.53 Å⁻¹.", "The search can still miss a lower structure. In 91 settled defects of a random sample, twelve further random starting structures at each charge that they held lowered the least energy at some Fermi level by over 0.1 eV in 11, in r²SCAN's first supercell. The median of those falls was 0.4 eV (17% of the gap), and the largest 1.9 eV. Counting unstable charges too, 27 of 424 states fell by over 0.1 eV. This record's values include no such further random structures.", "To scale any error here, 0.1 eV is 1.6% of this crystal's gap in HSE06. The tests and other runs of ours that the methods' notes cite mostly used earlier builds of the programs."], "on r²SCAN": ["Aligned by the mean electrostatic potential, HSE06's valence-band top lies 0.73 eV below r²SCAN's, and its conduction-band bottom 0.46 eV above r²SCAN's, whose gap is 4.90 eV with the supercell's settings. Unless it is said below, a deep level stays put while those edges move, so its depth changes by that edge's shift.", "With r²SCAN, VASP also relaxed the states that are stable or nearly so in a larger supercell, of 192 atoms whose images lie 14.3 Å apart, and corrected them likewise. That changed their energies by −0.01 eV at +1, 0.00 eV at 0, 0.00 eV at −1, +0.02 eV at −2, +0.01 eV at −3, +0.08 eV at −4 and −0.06 eV at −5. The results include those changes, while the structures and the relaxation that follows a capture are the first cell's. Any other charge takes the change of the nearest one that was repeated. Counting from the valence-band top, the first cell alone gave (+1/0) at 3.89 eV; (0/−1) at 4.33 eV; (−1/−4) at 5.36 eV; (−4/−5) at 5.74 eV. A still larger cell might move (−4/−5) by up to as much again, either way.", "The level (−1/−3) takes more than one electron at once (negative U), and there the charge −2 lies 0.17 eV higher.", "At a charge of +1, it has 7 O at 1.91 to 2.22 Å, where Hf had 7 O at 2.03 to 2.24 Å. At a charge of 0, with one unpaired electron and 89% of the atoms' spin on one Nb, it has 7 O at 2.04 to 2.28 Å, where Hf had 7 O at 2.03 to 2.24 Å. At a charge of −1, with two unpaired electrons and 88% of the atoms' spin on one Nb, it has 7 O at 2.13 to 2.33 Å, where Hf had 7 O at 2.03 to 2.24 Å. At a charge of −3, with two unpaired electrons and 80% of the atoms' spin on one Nb, it has 6 O at 2.15 to 2.39 Å, where Hf had 7 O at 2.03 to 2.24 Å (of which 1 O is now 3.02 Å away), and lies 0.5 Å off the site. At a charge of −4, with one unpaired electron and 80% of the atoms' spin on one Nb, it has 6 O at 2.13 to 2.51 Å, where Hf had 7 O at 2.03 to 2.24 Å (of which 1 O is now 3.12 Å away), and lies 0.6 Å off the site, and one O atom has moved 0.8 Å away from the defect's site.", "At a charge of 0 the defect can capture a hole from the valence-band top, which frees 3.89 eV. The atoms then move, by 1.6 amu^½ Å in mass-weighted distance, and give 0.94 eV to phonons, so the emission peaks at 2.95 eV. Of that relaxation, 0.32 eV is the correction for the cell's size, mostly for the ions' polarisation beyond it. The motion and its forces are only those within the cell. By the forces that set off that motion, the phonons' mean energy is 73 meV, and so the Huang–Rhys factor is 13. That makes the band 0.62 eV wide at half its height in the cold, and 0.66 eV at 300 K. The two states' parabolas cross 2.3 eV up, which is the classical barrier to capture without light. Any error in HSE06's gap passes into these energies. Stiff modes rule the phonons' mean energy, so the Huang–Rhys factor is a lower bound. This isn't the light of a transition within Nb's own d or f shells, which wasn't calculated. The hole is taken from its band's edge, though by this method it first traps itself in this crystal, by 0.57 eV, which would lower the zero-phonon line by as much. In our tests of an earlier version of this method in GaN, emission peaks were 0.15 to 0.9 eV too low, or 4 to 26% of its gap.", "Where Nb has a partly filled d or f shell, its levels are less sure, since r²SCAN misplaces such a shell. The spin isn't settled, since in the first supercell, with no unpaired electrons the charge of −3 lies only about 0.07 eV higher than with two. At a charge of −5 the correction for the cell's size is 1.3 eV. It takes the charge as a point, and hasn't been tested here at so high a charge, so what rests on that state is less sure than usual.", "O₂ is taken as no richer than at 1000 K and 1 bar, and all else is at 0 K. With the Fermi level less than 3.39 eV above the valence-band top, or less than 1.24 eV below the conduction-band bottom, its energy is below zero, so it would form until it had pushed the Fermi level back.", "By this method, the last electron at a charge of −5 is bound hardly more deeply, if at all, than one that traps itself in the perfect crystal, which gains 0.36 eV with its self-interaction avoided. So it may belong or pass to the host, and that charge may not be stable. The charge −4 is stable by only 0.10 eV, which is within this method's error, so it may not be stable at all. Its structure at a charge of −5 isn't described here, and may differ by bonds that are broken or made. HSE06 often makes so wide a gap too narrow, by a few tenths of an eV or, in the widest, by over 2 eV, so levels may lie further from one edge or both than is given, and one just inside the true gap may be missed. The edges' error also passes into the formation energies of charged states, and of those with a shallow or localised carrier.", "The chemical potentials rest on energies at 0 K in r²SCAN, by our DFT code, of the elements, the host and any competing phases, each relaxed within its symmetry and searched for lower magnetic states in small cells. Those phases were picked from lists of known and predicted crystals by earlier calculations and learned potentials' estimates, so one may have been missed. Unmeasured cells that seem to be only the host with a little of the guest weren't counted.", "The formation energy depends only on the difference between the two chemical potentials, and other pairs may give the same."], "on HSE06": ["Our DFT code then relaxed the perfect cell and nine of the defect's structures in HSE06, on the same lattice. The perfect cell's atoms moved by up to 0.01 Å, which gained 0.01 eV, and the defect's structures were given the same moves beforehand. The valence-band top and the gap of 6.09 eV are HSE06's by our DFT code for the crystal's own cell, whose atoms were relaxed likewise, but on a k-mesh and with its symmetry kept. That widened the gap by 0.01 eV.", "At each structure's end our DFT code searched for a lower electronic state, with the net spin free. The atoms were held in that search, so it can miss a state that is lower only once they have moved. For the states that count it found none more than 0.03 eV lower.", "With r²SCAN, VASP also relaxed the states that are stable or nearly so in a larger supercell, of 192 atoms whose images lie 14.3 Å apart, and corrected them likewise. That changed their energies by −0.01 eV at +1, 0.00 eV at 0, 0.00 eV at −1, +0.02 eV at −2, +0.01 eV at −3, +0.08 eV at −4 and −0.06 eV at −5. HSE06 wasn't run in that cell, and its energies at those charges are given the same changes. A still larger cell might move a level by up to as much again, either way. Any other charge takes the change of the nearest one that was repeated.", "As the Fermi level rises through the gap, the defect's charge goes from +1 to 0, then −1, then −4, then −5. (+1/0) lies 3.85 eV above the valence-band top and 2.24 eV below the conduction-band bottom. (0/−1) lies 4.45 eV above the valence-band top and 1.64 eV below the conduction-band bottom. (−1/−4) lies 5.53 eV above the valence-band top and 0.57 eV below the conduction-band bottom. It takes more than one electron at once (negative U), and there the charge −2 lies 0.26 eV higher and −3 lies 0.04 eV higher. (−4/−5) lies 5.74 eV above the valence-band top and 0.35 eV below the conduction-band bottom.", "Counting from the valence-band top, the study from r²SCAN's energies, in HSE06's gap of 6.08 eV on r²SCAN's structure, has (+1/0) at 3.89 eV; (0/−1) at 4.33 eV; (−1/−3) at 5.38 eV; (−3/−4) at 5.40 eV; (−4/−5) at 5.59 eV.", "At a charge of +1, it has 7 O at 1.89 to 2.21 Å, where Hf had 7 O at 2.03 to 2.24 Å. At a charge of 0, with one unpaired electron and 79% of the atoms' spin on one Nb, it has 7 O at 2.03 to 2.26 Å, where Hf had 7 O at 2.03 to 2.24 Å. At a charge of −1, with two unpaired electrons and 76% of the atoms' spin on one Nb, it has 7 O at 2.12 to 2.32 Å, where Hf had 7 O at 2.03 to 2.24 Å. At a charge of −4, with one unpaired electron and 74% of the atoms' spin on one Nb, it has 6 O at 2.12 to 2.52 Å, where Hf had 7 O at 2.03 to 2.24 Å (of which 1 O is now 3.11 Å away), and lies 0.6 Å off the site, and one O atom has moved 0.8 Å off its site. At a charge of −5, it has 5 O at 2.10 to 2.39 Å, where Hf had 7 O at 2.03 to 2.24 Å (of which 2 O are now 2.62 to 3.16 Å away), and lies 0.6 Å off the site, and one O atom has moved 0.8 Å off its site.", "The defect's own relaxation in HSE06 gained 0.02 eV at +1, 0.02 eV at 0, 0.02 eV at −1, 0.02 eV at −2, 0.02 eV at −3, 0.03 eV at −4 and 0.03 eV at −5.", "At a charge of 0 the defect can capture a hole from the valence-band top, which frees 3.85 eV. The atoms then move, by 1.7 amu^½ Å in mass-weighted distance, and give 0.97 eV to phonons, so the emission peaks at 2.88 eV. Of that relaxation, 0.33 eV is the correction for the cell's size, mostly for the ions' polarisation beyond it. The motion and its forces are only those within the cell. By the forces that set off that motion, the phonons' mean energy is 75 meV, and so the Huang–Rhys factor is 13. That makes the band 0.64 eV wide at half its height in the cold, and 0.67 eV at 300 K. The two states' parabolas cross 2.1 eV up, which is the classical barrier to capture without light. Any error in HSE06's gap passes into these energies. Stiff modes rule the phonons' mean energy, so the Huang–Rhys factor is a lower bound. This isn't the light of a transition within Nb's own d or f shells, which wasn't calculated. This hybrid's light, as it's calculated here, wasn't checked against measurement.", "Where Nb has a partly filled d or f shell, its levels are less sure, since its starting structures and spins come from semilocal functionals, and a hybrid too can misplace such a shell. At a charge of −5 the correction for the cell's size is 1.9 eV. It takes the charge as a point, and hasn't been tested here at so high a charge, so what rests on that state is less sure than usual.", "In the study in r²SCAN, the last electron at a charge of −5 is bound hardly more deeply, if at all, than one that traps itself in the perfect crystal, which gains 0.36 eV with its self-interaction avoided. So it may belong or pass to the host, and that charge may not be stable. HSE06 often makes so wide a gap too narrow, by a few tenths of an eV or, in the widest, by over 2 eV, so levels may lie further from one edge or both than is given, and one just inside the true gap may be missed."], "on DD-RSH-CAM": ["Our DFT code then relaxed the perfect cell and nine of the defect's structures in DD-RSH-CAM, on the same lattice. The perfect cell's atoms moved by up to 0.01 Å, which gained 0.03 eV, and the defect's structures were given the same moves beforehand. The valence-band top and the gap of 7.12 eV are DD-RSH-CAM's by our DFT code for the crystal's own cell, whose atoms were relaxed likewise, but on a k-mesh and with its symmetry kept. That widened the gap by 0.03 eV. DD-RSH-CAM's share of exact exchange falls from 100% at short range to 21% at long range, which is the inverse of the crystal's electronic permittivity, and is half way between at 0.3 Å. Where a band edge is made of d levels whose shell isn't full, DD-RSH-CAM's gap can be far too wide: by 1 to 3 eV in the monoxides from MnO to NiO (Liu et al., 2020, J. Phys.: Condens. Matter 32, 015502). In our tests it is 0.7 eV too wide in TiO₂, whose shell is empty, and in LiCoO₂, whose cobalt has no moment, it is 6.5 eV where HSE06 gives 4.2.", "At each structure's end our DFT code searched for a lower electronic state, with the net spin free. The atoms were held in that search, so it can miss a state that is lower only once they have moved. For the states that count it found none more than 0.03 eV lower.", "With r²SCAN, VASP also relaxed the states that are stable or nearly so in a larger supercell, of 192 atoms whose images lie 14.3 Å apart, and corrected them likewise. That changed their energies by −0.01 eV at +1, 0.00 eV at 0, 0.00 eV at −1, +0.02 eV at −2, +0.01 eV at −3, +0.08 eV at −4 and −0.06 eV at −5. DD-RSH-CAM wasn't run in that cell, and its energies at those charges are given the same changes. A still larger cell might move a level by up to as much again, either way. Any other charge takes the change of the nearest one that was repeated.", "As the Fermi level rises through the gap, the defect's charge goes from +1 to 0, then −1, then −3, then −4, then −5. (+1/0) lies 4.40 eV above the valence-band top and 2.72 eV below the conduction-band bottom. (0/−1) lies 5.02 eV above the valence-band top and 2.11 eV below the conduction-band bottom. (−1/−3) lies 6.28 eV above the valence-band top and 0.84 eV below the conduction-band bottom. It takes more than one electron at once (negative U), and there the charge −2 lies 0.21 eV higher. (−3/−4) lies 6.29 eV above the valence-band top and 0.83 eV below the conduction-band bottom. (−4/−5) lies 6.47 eV above the valence-band top and 0.65 eV below the conduction-band bottom.", "Counting from the valence-band top, the study from r²SCAN's energies, in HSE06's gap of 6.1 eV, has (+1/0) at 3.89 eV; (0/−1) at 4.33 eV; (−1/−3) at 5.38 eV; (−3/−4) at 5.40 eV; (−4/−5) at 5.59 eV. That puts (+1/0) 2.19 eV, (0/−1) 1.75 eV, (−1/−3) 0.70 eV, (−3/−4) 0.69 eV and (−4/−5) 0.49 eV below HSE06's conduction-band bottom.", "At a charge of +1, it has 7 O at 1.88 to 2.21 Å, where Hf had 7 O at 2.03 to 2.25 Å. At a charge of 0, with one unpaired electron and 80% of the atoms' spin on one Nb, it has 7 O at 2.03 to 2.28 Å, where Hf had 7 O at 2.03 to 2.25 Å. At a charge of −1, with two unpaired electrons and 78% of the atoms' spin on one Nb, it has 7 O at 2.12 to 2.33 Å, where Hf had 7 O at 2.03 to 2.25 Å. At a charge of −3, with two unpaired electrons and 74% of the atoms' spin on one Nb, it has 6 O at 2.14 to 2.39 Å, where Hf had 7 O at 2.03 to 2.25 Å (of which 1 O is now 3.03 Å away), and lies 0.5 Å off the site. At a charge of −4, with one unpaired electron and 75% of the atoms' spin on one Nb, it has 6 O at 2.12 to 2.54 Å, where Hf had 7 O at 2.03 to 2.25 Å (of which 1 O is now 3.15 Å away), and lies 0.6 Å off the site, and one O atom has moved 0.8 Å off its site.", "The defect's own relaxation in DD-RSH-CAM gained 0.04 eV at +1, 0.02 eV at 0, 0.01 eV at −1, 0.01 eV at −2, 0.02 eV at −3, 0.02 eV at −4 and 0.03 eV at −5.", "At a charge of 0 the defect can capture a hole from the valence-band top, which frees 4.40 eV. The atoms then move, by 1.8 amu^½ Å in mass-weighted distance, and give 1.04 eV to phonons, so the emission peaks at 3.36 eV. Of that relaxation, 0.34 eV is the correction for the cell's size, mostly for the ions' polarisation beyond it. The motion and its forces are only those within the cell. By the forces that set off that motion, the phonons' mean energy is 76 meV, and so the Huang–Rhys factor is 14. That makes the band 0.66 eV wide at half its height in the cold, and 0.70 eV at 300 K. The two states' parabolas cross 2.7 eV up, which is the classical barrier to capture without light. Any error in DD-RSH-CAM's gap passes into these energies. Stiff modes rule the phonons' mean energy, so the Huang–Rhys factor is a lower bound. This isn't the light of a transition within Nb's own d or f shells, which wasn't calculated. This hybrid's light, as it's calculated here, wasn't checked against measurement.", "Where Nb has a partly filled d or f shell, its levels are less sure, since its starting structures and spins come from semilocal functionals, and a hybrid too can misplace such a shell. At a charge of −5 the correction for the cell's size is 1.9 eV. It takes the charge as a point, and hasn't been tested here at so high a charge, so what rests on that state is less sure than usual.", "The charge −4 is stable by only 0.09 eV, which is within this method's error, so it may not be stable at all. In the study in r²SCAN, the last electron at a charge of −5 is bound hardly more deeply, if at all, than one that traps itself in the perfect crystal, which gains 0.36 eV with its self-interaction avoided. So it may belong or pass to the host, and that charge may not be stable."]}, "run_times": ["HSE06 single point, with a search for lower states, in our DFT code (96 atoms): 877 s on 8 vCPUs (AMD EPYC).", "HSE06 relaxation, with a search for lower states, in our DFT code (96 atoms): 593 s on 8 vCPUs (AMD EPYC).", "HSE06 band edges of the host in our DFT code (12 atoms): 23 s on 16 vCPUs (AMD EPYC).", "HSE06 relaxation of the host's own cell in our DFT code (12 atoms): 108 s on 8 vCPUs (Intel Xeon).", "HSE06 band edges of the host in our DFT code (12 atoms): 85 s on 8 vCPUs (Intel Xeon).", "HSE06 relaxation, with a search for lower states, in our DFT code, 9 runs (96 atoms): 24 to 45 s each on one H200.", "DD-RSH-CAM single point, with a search for lower states, in our DFT code (96 atoms): 1,168 s on 8 vCPUs (AMD EPYC).", "DD-RSH-CAM relaxation, with a search for lower states, in our DFT code (96 atoms): 1,048 s on 8 vCPUs (AMD EPYC).", "DD-RSH-CAM band edges of the host in our DFT code (12 atoms): 36 s on 16 vCPUs (AMD EPYC).", "DD-RSH-CAM relaxation of the host's own cell in our DFT code (12 atoms): 129 s on 8 vCPUs (AMD EPYC).", "DD-RSH-CAM band edges of the host in our DFT code (12 atoms): 186 s on 8 vCPUs (Intel Xeon).", "DD-RSH-CAM relaxation, with a search for lower states, in our DFT code, 9 runs (96 atoms): 35 to 78 s each on one H200.", "HSE06 single point, with a search for lower states, in our DFT code (96 atoms): 12 s on one H200.", "DD-RSH-CAM single point, with a search for lower states, in our DFT code (96 atoms): 15 s on one H200.", "HSE06 single point of a reference in our DFT code, 2 runs (1 to 2 atoms): 20 to 61 s each on 8 vCPUs (AMD EPYC).", "r²SCAN single point, with a search for lower states, in our DFT code, 7 runs (96 atoms): 119 to 189 s each on 8 vCPUs (AMD EPYC, Intel Xeon).", "r²SCAN single point of a reference in our DFT code, 2 runs (1 to 2 atoms): 5 to 7 s each on 8 vCPUs (AMD EPYC).", "G₀W₀ of the host in our DFT code (12 atoms): 14 s on 16 vCPUs (AMD EPYC).", "G₀W₀ of a doped supercell in our DFT code, 2 runs (96 atoms): 119 s each on 16 vCPUs (AMD EPYC)."]}